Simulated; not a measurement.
{"formula": "BaAlGeF", "space_group": "P4/nmm", "property": "lattice thermal conductivity", "of": {"temperature_K": 600}, "method": {"name": "the phonons' Boltzmann equation with three-phonon, four-phonon and isotope scattering but none by electrons, and wave-like tunnelling between branches, on forces from r²SCAN", "program": "The DFT code, phono3py 4.13 and FourPhonon 1.3, with our own scripts for the force constants", "known_error": "In our test on six metals, against the lattice's part in published calculations that have the electrons' scattering, three came within 15% and three were about 2 to 4 times too high, and four carbides and nitrides that we checked for their high values were 4 to 9 times too high."}, "notes": ["The crystal is taken as perfectly ordered, and any mixing of its elements on one kind of site, as in a solid solution, would usually lower the conductivity, and greatly if their masses differ widely.", "The conductivity is a mean over directions, for the perfect lattice as it is at 0 K, whether or not that survives to this temperature.", "The force constants were fitted to the forces in 90 randomly displaced supercells, without the long-range forces of Born charges, which need a gap.", "In r²SCAN the crystal has no gap, or one of under 0.1 eV. Heat that electrons carry, which is most of a good metal's, is left out, and so is their scattering of phonons. In our test, InAs, InSb and black phosphorus, whose calculated gaps are under 0.1 eV, came within 13% of their measured conductivities. Cu, TiC and θ-TaN came within 15% of the lattice's part in published calculations that have that scattering, but W was 4 times as high. Al was about 2 to 3.5 times as high as published even without it. TiN, HfN, TaC and NbC, which were checked for their high values, were 4 to 9 times as high as published lattice parts.", "The strongest bonds set the cubic forces' share, which says little of a loosely held atom.", "The carriers' medians are weighted by the heat that each mode carries, and that of the free path needn't be the product of the other two. These medians follow whichever modes still carry the heat, so more scattering can raise them.", "The carriers' speed along a direction is only its part that way, and the figures that name no direction are of the mean.", "Branches are counted from the lowest at each wavevector.", "The phonons' mesh has 1,575 wavevectors, and a listed mode's share of the heat is that of all its equivalent wavevectors together. The modes nearest Γ also stand for the longer waves that the mesh misses, so their shares, and those of the lowest frequencies, depend on the mesh.", "Tunnelling between branches is in the conductivity, and is left out of the shares of the heat and of the medians.", "The grains' walls are taken to scatter every phonon. The values by axis within one grain have the bulk crystal's tunnelling.", "The heat capacity and the diffusivity too are the vibrations' alone.", "The supercells' electrons are smeared by 0.2 eV, which weakens any anomaly that comes from the Fermi surface.", "Wavevectors q are in the reciprocal axes of the conventional cell."], "caution": "The crystal's structure or ground state is in some doubt; see the notes after the results.", "structure": {"origin_choice": 2, "cell": {"a": 4.227, "c": 9.894}, "sites": [["Ba", "2c", 0.25, 0.25, 0.3418], ["Al", "2a", 0.75, 0.25, 0], ["Ge", "2c", 0.25, 0.25, 0.8452], ["F", "2b", 0.75, 0.25, 0.5]], "relaxed_in": "r²SCAN", "starting_structure": "a calculated one from the Materials Project"}, "values": {"conductivity_W_per_m_K": 2.8, "conductivity_by_axis_W_per_m_K": {"a": 3.5, "b": 3.5, "c": 1.4}, "isotopically_pure_conductivity_W_per_m_K": 2.8, "conductivity_in_100_nm_grains_W_per_m_K": 2.2, "conductivity_by_axis_within_one_100_nm_grain_W_per_m_K": {"a": 2.8, "b": 2.8, "c": 0.98}, "frequency_below_which_heat_is_carried_in_100_nm_grains_cm-1": {"50%": 75, "90%": 232}, "percent_of_heat_by_the_lowest_three_branches_in_100_nm_grains": 49, "lattice_thermal_diffusivity_mm2_per_s": 1.5, "isochoric_heat_capacity_MJ_per_m3_K": 1.84, "heat_carriers": {"median_free_path_nm": 9.3, "median_speed_km_per_s": 2.0, "median_lifetime_ps": 5.0, "percent_of_heat_capacity_that_carries_half_the_heat": 3.4}, "heat_carriers_along_the_best_direction": {"median_speed_km_per_s": 1.5, "median_lifetime_ps": 4.2, "percent_of_heat_capacity_that_carries_half_the_heat": 3.1}, "heat_carriers_along_the_worst_direction": {"median_speed_km_per_s": 1.7, "median_lifetime_ps": 11, "percent_of_heat_capacity_that_carries_half_the_heat": 0.25}, "frequency_below_which_heat_is_carried_cm-1": {"50%": 61, "90%": 219}, "percent_of_heat_by_frequency_cm-1": {"0 to 25": 20, "25 to 50": 23, "50 to 75": 18, "75 to 100": 12, "100 to 125": 10, "125 to 150": 5, "150 to 175": 1, "175 to 200": 0, "200 to 225": 3, "225 to 250": 4, "over 250": 5}, "percent_of_heat_by_branch": {"1": 19, "2": 18, "3": 22, "4": 4, "5": 6, "6": 4, "7 to 24": 27}, "modes_that_carry_the_most_heat": [{"branch": 3, "at": "q = (1/15, 0, 0)", "equivalent_wavevectors": 4, "frequency_cm-1": 24, "speed_km_per_s": 4.4, "lifetime_ps": 64, "percent_of_heat": 5.2}, {"branch": 1, "at": "q = (1/15, 0, 1/7)", "equivalent_wavevectors": 8, "frequency_cm-1": 15, "speed_km_per_s": 2.1, "lifetime_ps": 100, "percent_of_heat": 3.2}, {"branch": 2, "at": "q = (1/15, 1/15, 0)", "equivalent_wavevectors": 4, "frequency_cm-1": 21, "speed_km_per_s": 2.7, "lifetime_ps": 87, "percent_of_heat": 2.3}, {"branch": 3, "at": "q = (0, 0, 1/7)", "equivalent_wavevectors": 2, "frequency_cm-1": 18, "speed_km_per_s": 3.7, "lifetime_ps": 86, "percent_of_heat": 2.2}, {"branch": 1, "at": "q = (1/15, 0, 0)", "equivalent_wavevectors": 4, "frequency_cm-1": 13, "speed_km_per_s": 2.5, "lifetime_ps": 70, "percent_of_heat": 1.8}, {"branch": 3, "at": "q = (1/15, 0, 1/7)", "equivalent_wavevectors": 8, "frequency_cm-1": 32, "speed_km_per_s": 4.2, "lifetime_ps": 14, "percent_of_heat": 1.8}, {"branch": 2, "at": "q = (1/15, 1/15, 1/7)", "equivalent_wavevectors": 8, "frequency_cm-1": 25, "speed_km_per_s": 2.7, "lifetime_ps": 27, "percent_of_heat": 1.3}, {"branch": 3, "at": "q = (1/15, 1/15, 0)", "equivalent_wavevectors": 4, "frequency_cm-1": 31, "speed_km_per_s": 4.1, "lifetime_ps": 20, "percent_of_heat": 1.2}], "heat_capacity_weighted_anharmonic_linewidth_percent_of_frequency": 3.1, "cubic_forces_at_classical_thermal_displacements_percent_of_harmonic": 30, "four_phonon_percent_of_heat_carrying_phonons_scattering": 14, "tunnelling_percent_of_conductivity": 5}, "ground_state": {"method": "r²SCAN", "program": "dft", "energy_above_hull_meV_per_atom": 0, "magnetic_order": "none"}, "notes_on_the_results": {"notes": ["The conductivity would be 19% higher without four-phonon scattering, and 5% lower in the relaxation-time approximation.", "Our own correction for the longest sound waves, which phono3py's mesh samples poorly, gives 9% of the conductivity.", "Tunnelling isn't calculated again for the mean values without four-phonon scattering, with one isotope of each element and in grains, but is held at 0.14 W/(m K).", "By the fitted force constants, the lowest optical mode at Γ is 76 cm⁻¹, moving the atoms mostly perpendicular to c, with 42% of its kinetic energy on Ge, 34% on Ba and 20% on Al; and the lowest mode of the waves that double the cell, at Z, is 42 cm⁻¹, moving the atoms mostly perpendicular to c, with 83% of its kinetic energy on Ba and 12% on F.", "A separate calculation of its harmonic spectrum, by frozen waves, found no imaginary mode at its own wavevectors.", "The remaining notes are on the crystal's structure and ground state.", "The ground state's bands, in r²SCAN, touch or overlap only slightly, and that functional can close a real gap."]}, "run_times": {"this_property": ["Drawing of randomly displaced supercells: 1 s on 4 vCPUs (AMD EPYC).", "r²SCAN single point, 94 runs: from 9 s (24 atoms, 36 k-points) to 44 s (40 atoms, 4×4×4 k-mesh) on 16 vCPUs (AMD EPYC), summing to 32 min.", "phono3py and FourPhonon, phonon Boltzmann transport with three-phonon scattering and randomly sampled four-phonon processes, after a fit of force constants to given forces (8 atoms, 1,575 three-phonon q-points): 3.4 min on 16 vCPUs (AMD EPYC).", "Together these used 9.4 vCPU-hours."]}}